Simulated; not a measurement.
{"formula": "FeZn15", "space_group": "P-6m2", "property": "magnetic ground state among collinear orders", "method": {"name": "r²SCAN", "program": "dft", "known_error": "On metals of V to Ni other than oxides and halides in our tests, it told rightly whether a magnet has a net moment or is an antiferromagnet in 82 of 96, made strong magnets' net moments 14% too large on average, and gave moments to 13 of 22 that have no magnetic order. Its competing phases and elements may have used any of our builds. Put on one zero, their energies agreed within 0.13 meV per atom in nine of ten, but about one magnetic run in fifty ended in another state."}, "notes": ["The moments are spins alone, and a site's is that within a sphere whose radius is about 0.4 of its atom's shortest bond.", "r²SCAN puts the magnetic metals Cr, Fe and Co too low in energy beside many of their compounds, so one that has been made can seem unstable, most of all where that element is among its competing phases.", "Plain r²SCAN's moments in the antiferromagnetic metals that we tested were about right where the measured ones are large, but 1 to 2 μB too high where those are about 2 μB or less. Plain r²SCAN also gives moments, small or large, to many metals that have no magnetic order."], "caution": "Some of these results are doubtful; see the notes after them.", "values": {"magnetic_order": "antiferromagnetic", "kind_of_order_is_decided_in_this_method": true, "net_moment_μB_per_formula_unit": 0.0, "site_moments_μB": {"Fe": [2.71, -2.71]}, "list_of_orders": [{"order": "the ground state's order (spins opposed in none of the Fe–Fe pairs at 5.46 Å and all at 8.57 Å)", "energy_meV_per_magnetic_atom": -47}, {"order": "parallel spins", "energy_meV_per_magnetic_atom": 0}, {"order": "spins opposed in 2/3 of the Fe–Fe pairs at 5.46 Å and none at 8.57 Å", "energy_meV_per_magnetic_atom": 41}, {"order": "spins opposed in 2/3 of the Fe–Fe pairs at 5.46 Å and all at 8.57 Å", "energy_meV_per_magnetic_atom": 99}]}, "structure": {"cell": {"a": 5.451, "c": 8.604}, "sites": [["Fe", "1a", 0, 0, 0], ["Zn", "1b", 0, 0, 0.5], ["Zn", "2h", "1/3", "2/3", 0.2534], ["Zn", "3j", 0.4994, 0.5006, 0], ["Zn", "3k", 0.5014, 0.4986, 0.5], ["Zn", "6n", 0.8361, 0.1639, 0.2467]], "relaxed_in": "r²SCAN", "starting_structure": "a calculated one from the Alexandria database"}, "ground_state": {"method": "r²SCAN", "program": "dft", "energy_above_hull_meV_per_atom": 20}, "notes_on_the_results": {"notes": ["By their coarse meshes of k-points, the list's energies can be several meV off.", "Spins are parallel out to 5.45 Å, and opposed in all of the Fe–Fe pairs at 8.60 Å and in none at 9.44 Å. The spins form alternating (001) layers, 8.6 Å apart.", "This is the lowest state found from five collinear starts. The list's distances and energies, per Fe, are from rougher runs with fewer k-points, on the structure relaxed from parallel spins. With the two compared states relaxed and with the full k-points, this state lies 44 meV per Fe below parallel spins. The list leaves out the state without moments, which lies at +671."]}}